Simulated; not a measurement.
{"formula": "BaTm2ZnO5", "space_group": "Pnma", "property": "the electronic and static permittivities, Born charges and optical vibrations at Γ", "method": {"name": "the dielectric response, starting from the crystal as relaxed in HSE06+D3", "program": "our DFT code", "run_in": "HSE06+D3", "as_run": ["Our DFT code calculated the response to a field and the vibrations at Γ by perturbation theory in HSE06+D3, for the relaxed crystal. The force constants come from a coarser k-mesh than usual, and are corrected by the change that r²SCAN shows between the two."], "by_quantity": ["birefringence: HSE06+D3, of the electrons alone, at long wavelengths; in size", "refractive index: HSE06+D3, of the electrons alone, at long wavelengths"], "in_general": "Perturbation theory gives the electronic permittivity and, except in most magnets, the Born charges. Where it can't take the ground state's functional, another stands in. Harmonic vibrations give the ions' part. Against measurements, r²SCAN's electronic permittivity was typically 5% off (HSE06's 2%), at worst 31% high or 66% low, and the top frequency 3%. Across 120 crystals, r²SCAN's static permittivity was typically 4% off below 20, and 21% above. Our DFT code gives the electrons' response and force constants. A repeat uses VASP. Our own scripts take slopes where runs give only forces or Berry phases, impose symmetry and sum rules, find the modes, and apply Gonze and Lee's formulas.", "caveats": ["Our PAW files hold the 4f electrons of Tm in the core, as those of a trivalent ion, so its 4f moments and levels are left out unless a method treats that shell by name."]}, "notes": ["Our DFT code calculated the response to a field and the vibrations at Γ by perturbation theory in HSE06+D3, for the relaxed crystal. The force constants come from a coarser k-mesh than usual, and are corrected by the change that r²SCAN shows between the two."], "values": {"electronic_permittivity": 3.96, "static_permittivity": 17.0, "refractive_index": 1.991, "birefringence": 0.014, "lowest_optical_vibration_at_Γ_in_cm⁻¹": 56, "highest_vibration_at_Γ_without_the_longitudinal_shift_in_cm⁻¹": 649, "highest_vibration_at_Γ_with_the_longitudinal_shift_in_cm⁻¹": 649}, "structure": {"cell": {"a": 12.052, "b": 5.586, "c": 6.902}, "sites": [["Ba", "4c", 0.1004, 0.25, 0.0787], ["Tm", "4c", 0.2078, 0.25, 0.6224], ["Tm", "4c", 0.4258, 0.25, 0.9011], ["Zn", "4c", 0.3488, 0.25, 0.3094], ["O", "4c", 0.3987, 0.25, 0.579], ["O", "8d", 0.0654, 0.5005, 0.6649], ["O", "8d", 0.2244, 0.5004, 0.3622]], "relaxed_in": "HSE06+D3", "starting_structure": "a measured one from the Crystallography Open Database"}, "notes_on_the_results": {"notes": ["Electronic permittivity ε∞, with the ions held: 3.99 along a, 3.97 along b and 3.94 along c, with a mean of 3.96. Well below the gap and above the vibrations, the mean gives a refractive index of 1.991, and the birefringence is 0.014.", "Born charges in e, as means over directions, with their range over an element's sites: Ba +2.79, Tm +3.65 to +3.75, Zn +2.07, O −2.48 to −2.41.", "Static permittivity, with the ions free and the cell held: 16.1 along a, 18.1 along b and 16.8 along c, with a mean of 17.0. Of the 13.0 that the ions add to the mean, 1.78 comes from the vibration at 290 cm⁻¹ (kinetic energy 80% O and 12% Tm), 1.59 from that at 235 cm⁻¹ (89% O and 10% Zn) and 1.56 from that at 311 cm⁻¹ (79% O and 17% Zn). The lowest vibration that adds 0.1 or more is at 78 cm⁻¹ (69% Ba and 26% Tm), and adds 0.11. The polar vibrations' mean frequency, weighted by what each adds and taken over inverse squares, is 183 cm⁻¹.", "Optical vibrations at Γ, without the longitudinal shift, run from 56 to 649 cm⁻¹, and number 105. The lowest one's kinetic energy is 54% Tm, 21% Ba and 16% O, and the highest one's 99% O. With the field that a long polar wave brings, the polar vibrations reach 647 cm⁻¹ at most, so the highest frequency is still the 649 of one that isn't polar."]}, "run_times": {"this_calculation": ["Our DFT code, HSE06+D3 DFPT Γ-point phonons with their ground state (36 atoms, 8 k-points): 48 min on 16 vCPUs (Intel Xeon).", "Our DFT code, r²SCAN DFPT Γ-point phonons with their ground state, 2 runs (36 atoms): 7.9 min (8 k-points) and 13 min (24 k-points) on 16 vCPUs.", "Our DFT code, HSE06 single point (36 atoms, 8 k-points): 4.7 min on 16 vCPUs (Intel Xeon).", "Our DFT code, HSE06 DFPT permittivity and Born charges with their ground state (36 atoms, 8 k-points): 10 min on 16 vCPUs (AMD EPYC).", "Together these used 22 vCPU-hours."]}}